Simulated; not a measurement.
{"formula": "Zr2Pt3", "space_group": "Cmcm", "property": "optical response and colour of a metal", "method": {"name": "r²SCAN", "program": "dft", "known_error": "In our tests on 21 metals, its reflectance near 633 nm missed the measured one by 4 percentage points in the median, but by 19 to 28 in copper, TiN and AuAl₂, and in an earlier test by 38 in VN."}, "notes": ["The spectrum is that of independent particles, without local fields or spin–orbit coupling. The free electrons' damping isn't calculated, but taken as 0.1 eV. The transitions between bands are smeared by 0.1 eV, and their lifetimes, which would smooth peaks and dips, are left out.", "A reflectance is a flat surface's at normal incidence, and the colour is that of its mirror reflection in daylight. They and ε are means over polarisations. The film is free-standing and has that mean ε, and the sunlight is AM1.5G. The sphere is far smaller than the wavelength, and a value for a range is a mean over photon energy. The dip is the lowest clear local minimum from 390 to 750 nm, and its place is only rough.", "The lowest plasmon is taken as the first energy at which ε₁ rises through zero with an ε₂ under 2, or under 5 if that zero is sharp. The strongest peak of energy loss can lie far higher. Over 8 eV ε₁ often grazes zero, so the plasmon can be many eV wide, and another zero could have counted. Its energy hasn't been tested against measurement."], "structure": {"cell": {"a": 14.725, "b": 4.973, "c": 4.91}, "sites": [["Zr", "8g", 0.1107, 0.2376, 0.25], ["Pt", "4c", 0, 0.7059, 0.25], ["Pt", "8g", 0.1953, 0.7318, 0.25]], "relaxed_in": "r²SCAN", "starting_structure": "a guess, made by putting other elements into a structure that a learned potential had relaxed, and scaling its cell"}, "values": {"unscreened_plasma_energy_of_free_electrons_eV": 3.58, "least_unscreened_plasma_energy_over_polarisations_eV": 3.4, "polarisation_of_plasmon_and_onset": "none, as they are those of the mean ε", "lowest_plasmon_eV": 12.66, "interband_onset_eV": null, "reflectance_percent": {"450 nm": 42, "550 nm": 41, "633 nm": 39, "650 nm": 38}, "permittivity_at_633_nm": {"ε1": 7.4, "ε2": 11}, "dip_in_reflectance": {"wavelength_nm": 670, "reflectance_percent": 38}, "interband_ε2": {"0.5 eV": 56, "0.75 eV": 31, "1 eV": 24, "1.25 eV": 25, "1.5 eV": 16, "2 eV": 11, "3 eV": 15, "5 eV": 15}, "colour_CIELAB": {"L*": 70, "a*": 0, "b*": -1, "C*": 1}, "sunlight_absorbed_by_an_opaque_piece_percent": 50, "daylight_through_a_10_nm_film_percent": 34, "width_of_hyperbolic_range_eV": 0.0, "absorption_of_a_small_sphere_in_water_um2_per_um3": {"400 to 700 nm": 10, "700 to 1350 nm": 7.8}, "mean_interband_ε2_from_800_to_2500_nm": 28}, "ground_state": {"method": "r²SCAN", "program": "dft", "energy_above_hull_meV_per_atom": 38, "magnetic_order": "none"}, "notes_on_the_results": {"notes": ["The free electrons' plasma energy is 3.58 eV (3.6 along a, 3.4 along b and 3.7 along c). The mean ε₁ first rises through zero at 1.64 eV, but with an ε₂ of 12 that is too damped to count as a plasmon. The lowest zero that is sharp, or has little loss, is the plasmon at 12.66 eV.", "Up to 8 eV, the mean ε₂ of the transitions between bands has a local peak of 22 at 4.0 eV. It is already over 1 at 0.3 eV, the lowest energy that is looked at, so no onset is given. A clear window, in which it stays under 1 just above the plasmon, is looked for only where the plasmon lies under 5 eV.", "At 633 nm, depending on the polarisation, it reflects 34% along a, 42% along b and 40% along c, a contrast of 8 points.", "Between 0.5 and 5 eV, a small sphere of it in water absorbs with its most prominent peak at 1.70 eV, where its cross-section for each volume is 12 μm² per μm³ and ε is −0.51 + 12i for the polarisation that absorbs most. By 5 eV that cross-section has risen further, to 36. The sphere's plasmon needs ε₁ near −3.5 and a small ε₂.", "From 3.98 eV to 4.70 eV, ε₁ is negative for one polarisation and positive for another, and that is the widest of several such stretches. But to count as hyperbolic it has to be larger in size than ε₂ in both, and no such range is 0.05 eV wide. Within that stretch it comes nearest at 4.16 eV, where ε is −3.6 + 19i along a, 4.2 + 19i along b and 3.6 + 19i along c."]}, "run_times": {"this_property": ["r²SCAN single point with independent-particle optics (10 atoms, 324 k-points, 182 bands, k·p interpolation between the k-points): 2.6 min on 4 vCPUs (AMD EPYC)."]}}